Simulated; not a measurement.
{"formula": "Mg8Rh2Pd", "space_group": "C2/m", "property": "relaxed structure and formation energy", "method": {"name": "r²SCAN", "program": "dft", "known_error": "On alloys and other crystals with few anions or none in our tests, it missed measured formation enthalpies by 0.05 eV per atom and volumes by 1.5% on average. Its competing phases and elements may have used any of our builds. Put on one zero, their energies agreed within 0.13 meV per atom in nine of ten, but about one magnetic run in fifty ended in another state."}, "notes": ["A learned potential took the relaxation's first steps, and DFT finished it. No distortion of lower symmetry was looked for, except any that an order of spins or orbitals brings, so the crystal may be unstable against one.", "The hull is built from a list of measured and predicted phases of these elements, in the same method. Most of those were relaxed by a learned potential and then loosely by DFT, which in a few left the potential's cell as it was.", "In our tests the cohesive energies of 22 transition metals missed by 0.4 eV per atom on average, and a compound carries its elements' errors in proportion.", "The states at the Fermi level are averaged over about 0.1 eV.", "A label such as Mg1 counts that element's sites, in the structure's order.", "The formation energy is relative to hcp Mg, fcc Rh and fcc Pd (ferromagnetic in r²SCAN, unlike the real metal; the moments lower that metal by about 10 meV per Pd atom).", "Our list of phases has no other structure of this formula, so none was compared."], "structure": {"cell": {"a": 13.941, "b": 4.493, "c": 6.922, "beta": 116.86}, "sites": [["Mg", "4i", 0.1179, 0, 0.4491], ["Mg", "4i", 0.1755, 0, 0.9174], ["Mg", "4i", 0.3474, 0, 0.7876], ["Mg", "4i", 0.4621, 0, 0.2724], ["Rh", "4i", 0.2883, 0, 0.3495], ["Pd", "2a", 0, 0, 0]], "relaxed_in": "r²SCAN", "before_relaxation": {"source": "a calculated one from the Alexandria database", "space_group": "C2/m", "cell": {"a": 14.22, "b": 4.485, "c": 6.858, "beta": 115.04}, "sites": [["Mg", "4i", 0.1185, 0, 0.4467], ["Mg", "4i", 0.1738, 0, 0.9153], ["Mg", "4i", 0.342, 0, 0.7826], ["Mg", "4i", 0.4652, 0, 0.268], ["Rh", "4i", 0.2922, 0, 0.3457], ["Pd", "2a", 0, 0, 0]]}}, "values": {"formation_energy_eV_per_atom": -0.37, "energy_above_hull_meV_per_atom": 24, "cohesive_energy_eV_per_atom": 2.98, "band_gap_eV": 0.0, "states_at_fermi_level_per_eV_per_atom": 0.32, "unenhanced_sommerfeld_coefficient_mJ_per_K2_per_mol_of_atoms": 0.76, "density_g_per_cm3": 4.35, "volume_Å3_per_atom": 17.58, "magnetic_order": "none", "dimensions_of_bonding": 3, "is_polar": false, "nearest_neighbours_Å": {"Mg–Rh": 2.66, "Mg–Pd": 2.75}, "neighbours": {"Mg1": "3 Rh (2 at 2.66 and 1 at 2.76 Å), 1 Pd at 2.78 Å and 6 Mg at 2.95 to 2.99 Å", "Mg2": "3 Rh (1 at 2.68 and 2 at 3.09 Å), 1 Pd at 2.75 Å and 8 Mg at 2.86 to 3.15 Å [distorted cuboctahedron]", "Mg3": "3 Rh (1 at 2.76 and 2 at 2.81 Å), 8 Mg at 2.87 to 3.15 Å and 2 Pd at 2.98 Å", "Mg4": "1 Rh at 2.71 Å, 7 Mg at 2.83 to 2.99 Å and 2 Pd at 3.13 Å", "Rh": "10 Mg at 2.66 to 3.09 Å", "Pd": "12 Mg at 2.75 to 3.13 Å [cuboctahedron]"}, "shortest_distances_of_other_pairs_Å": {"Rh–Rh": 3.54, "Rh–Pd": 3.64}, "lowest_mixture_of_other_formulas": [{"formula": "Mg2Rh", "space_group": "I4/mmm", "share_of_atoms": 0.45, "formation_energy_eV_per_atom": -0.429, "structure_is_from": "the Materials Project"}, {"formula": "Mg5Pd2", "space_group": "P6_3/mmc", "share_of_atoms": 0.318, "formation_energy_eV_per_atom": -0.468, "structure_is_from": "the Materials Project"}, {"formula": "Mg44Rh7", "space_group": "F-43m", "share_of_atoms": 0.232, "formation_energy_eV_per_atom": -0.228, "structure_is_from": "the Materials Project"}], "energy_above_that_mixture_meV_per_atom": 24}, "notes_on_the_results": {"notes": ["No lower state came from starting with parallel or opposed spins."]}, "run_times": {"relaxation_and_ground_state": ["The learned potential PET-MAD, first guess at the structure, which DFT may not use (11 atoms): 12 s on 4 vCPUs (AMD EPYC).", "r²SCAN single point, 5 runs (11 atoms): from 14 s (200 k-points, light settings) to 16 s (240 k-points, light settings) on 4 vCPUs (AMD EPYC), summing to 74 s.", "r²SCAN single point, 8 runs: from 7 s (11 atoms, 200 k-points, spin-polarised, light settings) to 26 s (22 atoms, 96 k-points, spin-polarised, light settings) on 16 vCPUs (AMD EPYC), summing to 2.1 min.", "r²SCAN relaxation (11 atoms, 192 k-points, 6 steps): 15 s on 16 vCPUs (AMD EPYC).", "r²SCAN single point with band energies (11 atoms, 240 k-points, bands at 296 k-points): 9 s on 16 vCPUs (AMD EPYC).", "Together these used 45 vCPU-minutes."]}}